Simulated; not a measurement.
{"material": "amorphous SiO₂/largely crystalline HfO₂ with an oxide layer of 50% Ge and 50% Ti", "family": "dipole layers between amorphous silica and largely crystalline hafnia", "design": {"dopant": "Ge", "codopant": "Ti", "share": 50}, "added_cations_1e14_per_cm2": {"Ge": 3.63, "Ti": 3.63}, "method": "Learned potentials made this structure. NEP89 quenched the two films, and PET-MAD relaxed them, and then, with every mass set to 25 u, melted the middle of the stack at 5000 K, held it at 3200 K for 4.5 ps, cooled it to 1400 K in 9 ps and then to 100 K, and relaxed it. r²SCAN at 500 eV (PAW, Γ point, dipole correction) then relaxed it for up to 12 steps, towards 0.12 eV/Å. Atoms tagged 0 stayed where the potentials put them, and those tagged 2 moved as one body. The undoped stacks' and crystalline oxides' values were calculated beforehand in the DFT code, with the same PAW files. A threshold shift is the vacuum step of a blank, which is the same stack with a layer of HfO₂, less this stack's.", "check_against_measurements": "This method missed its check: for six elements, differences between mean shifts were 0.32 V off, where 0.25 was allowed and predicting no change gives 0.44. That supports a large change's direction, and not its size. The other quantities are unchecked. No measured shift was compared for Ge. Measured with Ti alone, in other stacks: about +0.25 V for 1 nm of its oxide (Maeng et al., Applied Physics Letters 96, 082905, 2010).", "limits": "There is no silicon channel, gate metal or fixed charge, and the layer was put at the interface by hand. The potentials have no explicit long-range electrostatics. PET-MAD's energies favour large dipoles more than r²SCAN's do, so it probably exaggerates differences between layers. The slab's free faces can set its gap. The melt's height is fixed by an assumed volume for each oxide, which the added thickness mostly repeats.", "note": "This is one small glass. Its step scatters from glass to glass by 0.6 to 1.2 V, depending on the layer, so only the mean of many is a prediction. A state's shares are as the DFT code divides it among the atoms, and another division would give other shares.", "zero_of_the_shifts": "The blank only adds HfO₂ to HfO₂, which should shift nothing, yet its vacuum step lies 0.26 ± 0.05 V from that of the stack with no layer, for an unknown cause. So the zero of these shifts is unsure by about that much, and those from the blank were mostly more negative than the measured ones. This layer's mean shift is negative from the blank and positive from the stack with no layer, so the calculation doesn't show which way it moves a threshold.", "threshold_shift_of_all_cells_V": {"mean": -0.12, "standard_error": 0.07, "cells": 124, "mean_from_the_stack_with_no_layer": 0.134}, "r2SCAN": {"vacuum_step_hafnia_less_silica_eV": -2.147, "slab_gap_eV": 3.171, "highest_filled_state_shares": {"Si": 0.0, "O": 0.95, "Hf": 0.01, "Ge": 0.01, "Ti": 0.03}, "lowest_empty_state_shares": {"Si": 0.0, "O": 0.22, "Hf": 0.06, "Ge": 0.0, "Ti": 0.72}, "threshold_shift_V": 0.668, "largest_force_left_eV_per_angstrom": 0.082, "dopants": {"Ge": {"effective_coordination_number": 4.16, "oxygen_bond_angstrom": 1.761, "share_of_its_oxygens_on_Si": 0.62, "share_of_its_oxygens_on_Hf": 0.12}, "Ti": {"effective_coordination_number": 4.46, "oxygen_bond_angstrom": 1.889, "share_of_its_oxygens_on_Si": 0.24, "share_of_its_oxygens_on_Hf": 0.62}}, "Si_O_Si_bridges": 41, "oxygens_on_one_Si": 14, "O_O_bonds": 0}, "structure_from_the_learned_potentials": {"cell_angstrom": [10.5, 10.5, 29.0], "elements": "Si O Si O O O O O O Si O O Si O O O Si O O O Si O O O Si O O O O O Si O Si Si Si Si Si Si O O O O O Si Si O O O Si O O Si O Si Si O O Si O Si O O O O Si O O O O O Si O O Hf O O O O O O O O Hf Hf O Hf O O Hf O O O O O O O O O Hf Hf Hf Hf Hf Hf Hf O Hf O O O O O Hf Hf Hf Hf O O O Hf O O O Hf O O O Hf O O O O O Hf Hf O O O O Hf O Hf O O O Ge Ti Ti O O O O Ti O O Ge O O O Ti O O Ge Ge O O O O", "tags": "001010011000010001111111000001010000111000110110110101100110010001101110211221221112112121212112221212111221111211212211222211222212122112121221111111111111111111111111", "positions_angstrom": [[4.132, 8.754, 5.964], [2.688, 8.373, 5.262], [1.372, 0.075, 11.718], [7.721, 10.191, 6.325], [8.23, 8.548, 12.63], [3.812, 10.216, 6.572], [1.936, 1.716, 6.082], [3.875, 3.004, 10.163], [5.888, 7.426, 15.229], [5.612, 3.394, 6.676], [0.353, 2.418, 8.172], [10.269, 0.332, 6.678], [8.254, 7.881, 8.499], [9.286, 2.777, 10.352], [8.756, 3.938, 7.934], [3.432, 5.638, 8.382], [9.342, 2.672, 8.766], [8.513, 2.174, 12.797], [5.092, 4.614, 15.81], [5.087, 0.682, 9.871], [4.718, 7.848, 14.144], [5.327, 5.163, 10.612], [5.315, 4.342, 13.096], [1.298, 6.533, 10.022], [0.407, 1.832, 6.634], [3.043, 1.366, 8.352], [9.001, 9.326, 8.482], [4.945, 4.82, 6.252], [0.233, 7.231, 5.584], [1.162, 9.101, 11.081], [9.237, 6.753, 6.022], [3.275, 7.803, 10.157], [8.638, 3.799, 6.308], [2.546, 6.866, 9.007], [3.883, 5.871, 6.827], [1.753, 7.31, 6.109], [1.885, 7.669, 11.086], [6.228, 1.188, 10.931], [2.533, 0.847, 10.891], [9.83, 2.774, 5.807], [2.514, 5.866, 5.932], [5.71, 3.415, 8.28], [2.948, 3.403, 14.538], [1.37, 3.699, 14.594], [7.04, 8.724, 6.106], [6.41, 2.787, 10.693], [1.86, 7.084, 12.587], [8.46, 1.379, 8.288], [5.324, 3.69, 9.881], [10.419, 0.772, 11.522], [4.424, 7.41, 6.852], [8.31, 7.19, 11.679], [5.634, 8.903, 5.302], [5.649, 5.654, 12.164], [9.019, 1.552, 11.396], [9.16, 6.843, 7.645], [8.917, 5.226, 5.594], [3.608, 1.426, 9.848], [8.07, 7.491, 10.075], [3.354, 1.25, 6.783], [6.888, 8.104, 7.628], [9.754, 6.486, 11.852], [7.098, 3.296, 6.011], [4.581, 2.198, 6.272], [8.854, 0.055, 7.438], [4.652, 9.488, 13.996], [5.511, 0.836, 12.329], [1.863, 7.658, 7.729], [7.201, 6.111, 12.164], [4.872, 7.005, 12.735], [5.509, 0.406, 13.868], [8.114, 7.74, 5.359], [9.229, 1.472, 23.684], [6.933, 1.408, 18.444], [0.838, 7.012, 17.946], [6.42, 1.47, 23.734], [9.23, 4.975, 23.681], [8.094, 8.498, 20.112], [1.49, 3.221, 21.922], [3.985, 8.471, 23.685], [5.757, 10.218, 18.01], [2.914, 10.043, 18.21], [1.756, 4.844, 18.12], [0.024, 10.219, 23.31], [5.816, 3.14, 18.075], [4.316, 3.17, 19.585], [3.98, 1.477, 23.68], [5.465, 4.939, 19.804], [7.857, 1.472, 22.211], [2.938, 1.444, 20.012], [4.021, 6.72, 21.725], [8.416, 8.561, 15.606], [9.236, 8.473, 23.684], [1.006, 4.45, 16.036], [5.425, 8.372, 19.718], [3.977, 4.975, 23.685], [6.419, 4.97, 23.735], [4.015, 3.228, 21.725], [7.004, 8.566, 18.36], [5.274, 6.721, 23.31], [9.673, 6.79, 19.616], [2.609, 4.973, 22.209], [7.008, 4.794, 18.312], [1.694, 1.386, 18.254], [4.351, 6.59, 19.573], [6.74, 3.222, 21.921], [0.027, 6.722, 23.306], [0.238, 5.022, 19.552], [0.482, 10.108, 18.22], [8.221, 10.27, 18.163], [8.149, 1.456, 20.109], [9.266, 3.22, 21.727], [10.007, 7.578, 16.229], [9.668, 3.193, 19.664], [7.857, 4.972, 22.21], [4.344, 10.164, 19.587], [9.269, 10.22, 21.726], [1.17, 4.972, 23.732], [0.241, 8.485, 20.016], [9.546, 10.244, 19.665], [1.17, 1.47, 23.738], [6.426, 8.473, 23.736], [6.743, 10.221, 21.918], [5.269, 3.222, 23.308], [7.754, 0.612, 10.9], [8.3, 3.082, 18.209], [6.745, 6.723, 21.924], [5.277, 10.22, 23.309], [1.493, 10.222, 21.922], [4.02, 10.218, 21.728], [2.866, 8.296, 20.003], [9.27, 6.723, 21.724], [2.879, 4.989, 19.992], [2.612, 8.473, 22.211], [2.606, 1.472, 22.211], [0.209, 1.468, 19.842], [0.592, 2.227, 14.394], [1.496, 6.723, 21.916], [3.424, 6.203, 17.753], [0.02, 3.22, 23.311], [0.775, 9.018, 15.765], [7.862, 8.472, 22.212], [1.176, 8.47, 23.734], [0.384, 3.113, 17.96], [1.813, 10.464, 13.279], [0.44, 6.157, 13.089], [1.584, 8.672, 18.637], [9.462, 3.734, 16.483], [8.54, 5.221, 16.988], [5.107, 1.789, 14.69], [9.201, 3.929, 14.716], [8.76, 7.499, 17.976], [4.72, 6.342, 16.243], [5.997, 6.659, 17.858], [2.947, 3.173, 18.085], [4.666, 3.496, 14.492], [9.656, 0.17, 14.24], [7.001, 0.063, 14.368], [10.277, 6.628, 14.599], [1.035, 0.14, 14.943], [3.526, 7.137, 15.055], [8.757, 1.952, 16.065], [8.326, 9.465, 14.141], [9.253, 2.127, 14.368], [8.183, 5.106, 19.962], [5.457, 1.417, 19.862], [1.015, 4.537, 13.249], [1.814, 1.031, 16.283]]}, "structure_after_r2SCAN": {"cell_angstrom": [10.5, 10.5, 29.0], "elements": "Si O Si O O O O O O Si O O Si O O O Si O O O Si O O O Si O O O O O Si O Si Si Si Si Si Si O O O O O Si Si O O O Si O O Si O Si Si O O Si O Si O O O O Si O O O O O Si O O Hf O O O O O O O O Hf Hf O Hf O O Hf O O O O O O O O O Hf Hf Hf Hf Hf Hf Hf O Hf O O O O O Hf Hf Hf Hf O O O Hf O O O Hf O O O Hf O O O O O Hf Hf O O O O Hf O Hf O O O Ge Ti Ti O O O O Ti O O Ge O O O Ti O O Ge Ge O O O O", "tags": "001010011000010001111111000001010000111000110110110101100110010001101110211221221112112121212112221212111221111211212211222211222212122112121221111111111111111111111111", "positions_angstrom": [[4.132, 8.754, 5.964], [2.688, 8.373, 5.262], [1.367, -0.071, 11.608], [7.721, 10.191, 6.325], [8.306, 8.343, 12.593], [3.812, 10.216, 6.572], [1.936, 1.716, 6.082], [3.915, 2.874, 10.223], [6.005, 7.198, 15.086], [5.612, 3.394, 6.676], [0.353, 2.418, 8.172], [10.269, 0.332, 6.678], [8.254, 7.881, 8.499], [9.283, 2.726, 10.36], [8.756, 3.938, 7.934], [3.432, 5.638, 8.382], [9.342, 2.672, 8.766], [8.482, 1.899, 12.748], [5.131, 4.325, 15.649], [5.104, 0.568, 9.794], [4.787, 7.643, 14.065], [5.355, 5.053, 10.551], [5.402, 4.136, 12.98], [1.295, 6.437, 9.976], [0.407, 1.832, 6.634], [3.043, 1.366, 8.352], [9.001, 9.326, 8.482], [4.945, 4.82, 6.252], [0.233, 7.231, 5.584], [1.042, 8.95, 11.052], [9.237, 6.753, 6.022], [3.232, 7.774, 10.198], [8.638, 3.799, 6.308], [2.546, 6.866, 9.007], [3.883, 5.871, 6.827], [1.753, 7.31, 6.109], [1.825, 7.549, 11.076], [6.274, 1.032, 10.84], [2.553, 0.656, 10.798], [9.83, 2.774, 5.807], [2.514, 5.866, 5.932], [5.71, 3.415, 8.28], [3.018, 3.088, 14.23], [1.453, 3.42, 14.386], [7.04, 8.724, 6.106], [6.436, 2.641, 10.657], [1.812, 6.912, 12.556], [8.46, 1.379, 8.288], [5.347, 3.571, 9.873], [10.458, 0.701, 11.445], [4.424, 7.41, 6.852], [8.337, 7.016, 11.61], [5.634, 8.903, 5.302], [5.694, 5.485, 12.096], [9.028, 1.421, 11.304], [9.16, 6.843, 7.645], [8.917, 5.226, 5.594], [3.635, 1.321, 9.825], [8.058, 7.427, 10.05], [3.354, 1.25, 6.783], [6.888, 8.104, 7.628], [9.762, 6.259, 11.714], [7.098, 3.296, 6.011], [4.581, 2.198, 6.272], [8.854, 0.055, 7.438], [4.691, 9.274, 13.922], [5.622, 0.582, 12.243], [1.863, 7.658, 7.729], [7.24, 5.942, 12.114], [4.889, 6.808, 12.658], [5.585, 0.161, 13.782], [8.114, 7.74, 5.359], [9.536, 1.084, 23.469], [7.213, 1.056, 18.19], [1.056, 6.661, 17.722], [6.727, 1.082, 23.519], [9.537, 4.587, 23.467], [8.368, 8.133, 19.897], [1.797, 2.833, 21.708], [4.292, 8.083, 23.47], [6.01, 9.868, 17.774], [3.166, 9.657, 18.01], [1.991, 4.476, 17.908], [0.331, 9.831, 23.096], [6.059, 2.8, 17.85], [4.579, 2.8, 19.361], [4.287, 1.089, 23.465], [5.731, 4.573, 19.627], [8.164, 1.084, 21.996], [3.235, 1.067, 19.793], [4.328, 6.332, 21.51], [8.538, 8.288, 15.57], [9.543, 8.085, 23.47], [1.2, 4.174, 15.848], [5.702, 8.018, 19.493], [4.284, 4.587, 23.471], [6.726, 4.582, 23.52], [4.322, 2.84, 21.51], [7.258, 8.214, 18.116], [5.581, 6.334, 23.096], [9.932, 6.409, 19.413], [2.916, 4.585, 21.994], [7.235, 4.447, 18.156], [1.948, 1.006, 18.052], [4.623, 6.236, 19.384], [7.047, 2.834, 21.707], [0.334, 6.334, 23.092], [0.508, 4.646, 19.342], [0.732, 9.698, 18.0], [8.483, 9.91, 17.951], [8.438, 1.074, 19.884], [9.573, 2.832, 21.513], [10.182, 7.272, 16.062], [9.945, 2.804, 19.463], [8.164, 4.584, 21.996], [4.629, 9.81, 19.358], [9.576, 9.832, 21.512], [1.478, 4.584, 23.517], [0.52, 8.097, 19.83], [9.804, 9.856, 19.448], [1.477, 1.083, 23.523], [6.733, 8.085, 23.522], [7.05, 9.833, 21.704], [5.576, 2.834, 23.094], [7.801, 0.472, 10.757], [8.536, 2.768, 18.066], [7.052, 6.335, 21.709], [5.584, 9.832, 23.094], [1.8, 9.834, 21.708], [4.327, 9.83, 21.513], [3.152, 7.913, 19.809], [9.577, 6.335, 21.51], [3.159, 4.603, 19.786], [2.919, 8.085, 21.996], [2.913, 1.084, 21.997], [0.493, 1.076, 19.626], [0.655, 1.948, 14.293], [1.803, 6.336, 21.702], [3.627, 5.898, 17.602], [0.327, 2.832, 23.096], [0.9, 8.698, 15.492], [8.169, 8.084, 21.997], [1.484, 8.082, 23.519], [0.62, 2.733, 17.746], [1.898, 10.275, 13.135], [0.433, 5.874, 12.941], [1.844, 8.277, 18.463], [9.636, 3.416, 16.335], [8.768, 4.905, 16.843], [5.192, 1.55, 14.581], [9.33, 3.627, 14.593], [9.0, 7.138, 17.805], [4.876, 6.063, 16.1], [6.225, 6.289, 17.665], [3.181, 2.809, 17.88], [4.727, 3.232, 14.313], [9.723, -0.096, 14.15], [7.046, -0.224, 14.351], [10.234, 6.271, 14.451], [1.137, -0.141, 14.781], [3.635, 6.908, 15.001], [8.78, 1.665, 15.95], [8.387, 9.206, 14.114], [9.312, 1.812, 14.263], [8.457, 4.755, 19.78], [5.75, 1.058, 19.624], [1.052, 4.264, 13.055], [2.007, 0.704, 16.095]]}, "run_times": ["melt and quench of 2 cells with the learned potential PET-MAD, 64 runs (168 atoms): 2,103 to 5,665 s each on 4 vCPUs (AMD EPYC, Intel Xeon).", "r²SCAN relaxation, 126 runs (168 atoms): 106 to 608 s each on 16 vCPUs (AMD EPYC, Intel Xeon).", "HSE06 single point, 4 runs (168 atoms): 455 to 755 s each on 16 vCPUs (AMD EPYC)."]}